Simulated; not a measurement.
{"formula": "Mg4Ni5Sn6", "space_group": "R3m", "property": "optical response and colour of a metal", "method": {"name": "r²SCAN", "program": "dft", "known_error": "In our tests on 21 metals, its reflectance near 633 nm missed the measured one by 4 percentage points in the median, but by 19 to 28 in copper, TiN and AuAl₂, and in an earlier test by 38 in VN."}, "notes": ["The spectrum is that of independent particles, without local fields or spin–orbit coupling. The free electrons' damping isn't calculated, but taken as 0.1 eV. The transitions between bands are smeared by 0.1 eV, and their lifetimes, which would smooth peaks and dips, are left out.", "A reflectance is a flat surface's at normal incidence, and the colour is that of its mirror reflection in daylight. They and ε are means over polarisations. The film is free-standing and has that mean ε, and the sunlight is AM1.5G. The sphere is far smaller than the wavelength, and a value for a range is a mean over photon energy. The dip is the lowest clear local minimum from 390 to 750 nm, and its place is only rough.", "The lowest plasmon is taken as the first energy at which ε₁ rises through zero with an ε₂ under 2, or under 5 if that zero is sharp. The strongest peak of energy loss can lie far higher. Over 8 eV ε₁ often grazes zero, so the plasmon can be many eV wide, and another zero could have counted. Its energy hasn't been tested against measurement.", "The remaining notes are on the crystal's structure and ground state.", "r²SCAN puts grey tin, the reference for Sn, about 0.1 eV per atom too far below white tin, the metal (against the real difference in Mehl et al., arXiv:2010.07168). So a metal's formation energy can be about 0.1 eV too high for each Sn atom, as our fit to measured intermetallics also finds, with a wide scatter. That changes its energy above the hull only where elemental Sn is a competing phase."], "values": {"unscreened_plasma_energy_of_free_electrons_eV": 5.93, "least_unscreened_plasma_energy_over_polarisations_eV": 5.32, "polarisation_of_plasmon_and_onset": "across c", "lowest_plasmon_eV": 14.42, "interband_onset_eV": null, "reflectance_percent": {"450 nm": 46, "550 nm": 51, "633 nm": 52, "650 nm": 53}, "permittivity_at_633_nm": {"ε1": -3.3, "ε2": 13}, "dip_in_reflectance": {"wavelength_nm": 420, "reflectance_percent": 45}, "interband_ε2": {"0.5 eV": 66, "0.75 eV": 23, "1 eV": 12, "1.25 eV": 7.6, "1.5 eV": 7.9, "2 eV": 13, "3 eV": 12, "5 eV": 7.1}, "plasmonic_quality_−ε1/ε2_at_633_nm": 0.25, "colour_CIELAB": {"L*": 77, "a*": -1, "b*": 4, "C*": 4}, "sunlight_absorbed_by_an_opaque_piece_percent": 34, "daylight_through_a_10_nm_film_percent": 33, "width_of_hyperbolic_range_eV": 0.0, "absorption_of_a_small_sphere_in_water_um2_per_um3": {"400 to 700 nm": 21, "700 to 1350 nm": 7.0}, "mean_interband_ε2_from_800_to_2500_nm": 18}, "structure": {"cell": {"a": 4.3, "c": 52.85}, "sites": [["Mg", "3a", 0, 0, 0], ["Mg", "3a", 0, 0, 0.1973], ["Mg", "3a", 0, 0, 0.3984], ["Mg", "3a", 0, 0, 0.7981], ["Ni", "3a", 0, 0, 0.0489], ["Ni", "3a", 0, 0, 0.2498], ["Ni", "3a", 0, 0, 0.4481], ["Ni", "3a", 0, 0, 0.6479], ["Ni", "3a", 0, 0, 0.8477], ["Sn", "3a", 0, 0, 0.0985], ["Sn", "3a", 0, 0, 0.3015], ["Sn", "3a", 0, 0, 0.4977], ["Sn", "3a", 0, 0, 0.5987], ["Sn", "3a", 0, 0, 0.6987], ["Sn", "3a", 0, 0, 0.8963]], "relaxed_in": "r²SCAN", "starting_structure": "a guess, made by putting other elements into another crystal's structure, and relaxing or resizing it with learned potentials"}, "ground_state": {"method": "r²SCAN", "program": "dft", "energy_above_hull_meV_per_atom": 5, "magnetic_order": "none"}, "notes_on_the_results": {"notes": ["The free electrons' plasma energy is 5.93 eV (6.2 across c and 5.3 along c). The plasmon is given for light polarised across c, where the crystal conducts best. That polarisation's ε₁ first rises through zero at 2.85 eV, but with an ε₂ of 11 that is too damped to count as a plasmon. The lowest zero that is sharp, or has little loss, is the plasmon at 14.42 eV.", "Up to 8 eV, the mean ε₂ of the transitions between bands has a local peak of 13 at 2.1 eV. For light polarised across c, the ε₂ of the transitions between bands is already over 1 at 0.3 eV, the lowest energy that is looked at, so no onset is given. A clear window, in which it stays under 1 just above the plasmon, is looked for only where the plasmon lies under 5 eV.", "The absorption of a small sphere of it in water has no strong, clear peak between 0.5 and 5 eV, but rises to 74 μm² per μm³ by 5 eV. The sphere's plasmon needs ε₁ near −3.5 and a small ε₂.", "From 2.86 eV to 3.11 eV, ε₁ is negative for one polarisation and positive for another. But to count as hyperbolic it has to be larger in size than ε₂ in both, and no such range is 0.05 eV wide. Within that stretch it comes nearest at 3.00 eV, where ε is 0.90 + 12i across c and −2.0 + 11i along c."]}, "run_times": {"this_property": ["r²SCAN single point with independent-particle optics (15 atoms, 200 k-points, 218 bands, k·p interpolation between the k-points): 2.0 min on 4 vCPUs (AMD EPYC)."]}}